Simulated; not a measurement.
{"formula": "SrScCu10", "space_group": "Pmmm", "property": "electric field gradients and quadrupole couplings", "method": {"name": "r²SCAN", "program": "dft", "known_error": "In our tests on 74 crystals, 83 quadrupole couplings of various elements lay typically 10% from the measured ones, and within 25% four times in five, though small ones can be far off."}, "notes": ["The gradients are for atoms at rest. Vzz is the tensor's principal value of largest size. A coupling is the size of eQVzz/h, for the isotope's tabulated quadrupole moment Q (Stone, IAEA, INDC(NDS)-0833, 2021). A site's number counts its element's sites in the structure's order."], "caution": "Some of these results are doubtful; see the notes after them.", "structure": {"cell": {"a": 4.021, "b": 5.011, "c": 8.723}, "sites": [["Sr", "1a", 0, 0, 0], ["Sc", "1g", 0, 0.5, 0.5], ["Cu", "1d", 0.5, 0, 0.5], ["Cu", "1f", 0.5, 0.5, 0], ["Cu", "2q", 0, 0, 0.3449], ["Cu", "2r", 0, 0.5, 0.1843], ["Cu", "4v", 0.5, 0.2574, 0.2633]], "relaxed_in": "r²SCAN", "starting_structure": "a calculated one from the Alexandria database"}, "values": {"sites": {"Sr": {"Vzz_1e21_V_per_m2": 6.21, "asymmetry": 0.0, "isotope": "87Sr", "quadrupole_coupling_size_MHz": 45.8, "highest_NQR_line_MHz": 7.64}, "Sc": {"Vzz_1e21_V_per_m2": 3.81, "asymmetry": 0.29, "isotope": "45Sc", "quadrupole_coupling_size_MHz": 20.2, "highest_NQR_line_MHz": 4.3}, "Cu1": {"Vzz_1e21_V_per_m2": 3.82, "asymmetry": 0.77, "Vzz_axis": "along b", "isotope": "63Cu", "quadrupole_coupling_size_MHz": 20.3, "highest_NQR_line_MHz": 11.1}, "Cu2": {"Vzz_1e21_V_per_m2": 5.76, "asymmetry": 0.81, "Vzz_axis": "along b", "isotope": "63Cu", "quadrupole_coupling_size_MHz": 30.6, "highest_NQR_line_MHz": 16.9}, "Cu3": {"Vzz_1e21_V_per_m2": -3.26, "asymmetry": 0.26, "Vzz_axis": "along a", "isotope": "63Cu", "quadrupole_coupling_size_MHz": 17.3, "highest_NQR_line_MHz": 8.76}, "Cu4": {"Vzz_1e21_V_per_m2": -3.81, "asymmetry": 0.37, "Vzz_axis": "along a", "isotope": "63Cu", "quadrupole_coupling_size_MHz": 20.3, "highest_NQR_line_MHz": 10.4}, "Cu5": {"Vzz_1e21_V_per_m2": 4.93, "asymmetry": 0.59, "Vzz_axis": "at 61° to its shortest bond (to Cu)", "isotope": "63Cu", "quadrupole_coupling_size_MHz": 26.2, "highest_NQR_line_MHz": 13.9}}}, "ground_state": {"method": "r²SCAN", "program": "dft", "energy_above_hull_meV_per_atom": 24, "magnetic_order": "none"}, "notes_on_the_results": {"notes": ["By Löwdin's projections, Cu1's d orbitals hold 9.77 electrons, and dxy + dx²−y² − (dxz + dyz)/2 − dz² is −0.02, with z along the axis of Vzz; Cu2's d orbitals hold 9.78 electrons, and dxy + dx²−y² − (dxz + dyz)/2 − dz² is −0.01, with z along the axis of Vzz; Cu5's d orbitals hold 9.78 electrons, and dxy + dx²−y² − (dxz + dyz)/2 − dz² is −0.02, with z along the axis of Vzz. These counts move charge from anions to cations, so they compare only between sites with like neighbours, and to about 0.03 electron. A positive imbalance makes Vzz more positive, but uneven p orbitals, which aren't counted, often outweigh it.", "At Sr and Sc, a coarser mesh of k-points may change the gradient by up to a quarter, or by 0.04 × 10²¹ V/m² where it is small.", "Where the asymmetry is near 1, Vzz's sign and axis say little."]}, "run_times": {"this_property": ["r²SCAN single point with electric field gradients (12 atoms, 990 k-points): 27 s on 16 vCPUs (AMD EPYC).", "r²SCAN single point with electric field gradients (12 atoms, 504 k-points): 55 s on 4 vCPUs (AMD EPYC).", "r²SCAN single point (12 atoms, 504 k-points): 72 s on 4 vCPUs (AMD EPYC).", "Together these used 16 vCPU-minutes."]}}